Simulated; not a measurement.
{"formula": "KSn3As3", "space_group": "Pnma", "property": "electric field gradients and quadrupole couplings", "method": {"name": "r²SCAN+rVV10", "program": "dft", "known_error": "In our tests on 74 crystals, 83 quadrupole couplings of various elements lay typically 10% from the measured ones, and within 25% four times in five, though small ones can be far off."}, "notes": ["The gradients are for atoms at rest. Vzz is the tensor's principal value of largest size. A coupling is the size of eQVzz/h, for the isotope's tabulated quadrupole moment Q (Stone, IAEA, INDC(NDS)-0833, 2021). A site's number counts its element's sites in the structure's order.", "Spin–orbit coupling is left out, which can move the gradients at and beside Sn. In our tests it moved some heavy elements' by next to nothing, and Bi's in Bi₂Se₃ by over half."], "caution": "Some of these results are doubtful; see the notes after them.", "structure": {"cell": {"a": 10.279, "b": 4.1, "c": 19.242}, "sites": [["K", "4c", 0.2182, 0.25, 0.0426], ["Sn", "4c", 0.0145, 0.25, 0.6212], ["Sn", "4c", 0.3323, 0.25, 0.3516], ["Sn", "4c", 0.3874, 0.25, 0.7414], ["As", "4c", 0.0126, 0.25, 0.8806], ["As", "4c", 0.13, 0.25, 0.4321], ["As", "4c", 0.2762, 0.25, 0.2186]], "relaxed_in": "r²SCAN+rVV10", "starting_structure": "a calculated one from the Materials Project"}, "values": {"sites": {"K": {"Vzz_1e21_V_per_m2": -0.84, "asymmetry": 0.75, "isotope": "39K", "quadrupole_coupling_size_MHz": 1.23, "highest_NQR_line_MHz": 0.668}, "Sn1": {"Vzz_1e21_V_per_m2": -13.3, "asymmetry": 0.26}, "Sn2": {"Vzz_1e21_V_per_m2": -5.83, "asymmetry": 0.81}, "Sn3": {"Vzz_1e21_V_per_m2": -11.2, "asymmetry": 0.42}, "As1": {"Vzz_1e21_V_per_m2": -7.73, "asymmetry": 0.42, "Vzz_axis": "at 59° to its shortest bond (to Sn)", "isotope": "75As", "quadrupole_coupling_size_MHz": 58.2, "highest_NQR_line_MHz": 29.9}, "As2": {"Vzz_1e21_V_per_m2": 14.6, "asymmetry": 0.46, "Vzz_axis": "towards a neighbouring Sn", "isotope": "75As", "quadrupole_coupling_size_MHz": 110, "highest_NQR_line_MHz": 57.0}, "As3": {"Vzz_1e21_V_per_m2": -3.62, "asymmetry": 0.49, "Vzz_axis": "at 83° to its shortest bond (to Sn)", "isotope": "75As", "quadrupole_coupling_size_MHz": 27.2, "highest_NQR_line_MHz": 14.1}}}, "ground_state": {"method": "r²SCAN+rVV10", "program": "dft", "energy_above_hull_meV_per_atom": 0, "magnetic_order": "none"}, "notes_on_the_results": {"notes": ["By Löwdin's projections, As1's p orbital along the axis of Vzz holds 1.41 electrons, and the two across it 1.19 each on average; As2's p orbital along the axis of Vzz holds 1.09 electrons, and the two across it 1.34 each on average; As3's p orbital along the axis of Vzz holds 1.26 electrons, and the two across it 1.18 each on average. These counts move charge from anions to cations, so they compare only between sites with like neighbours, and to about 0.03 electron. In our tests such counts followed large changes of a gradient, but not always those of about 10%.", "Where the asymmetry is near 1, Vzz's sign and axis say little.", "The remaining notes are on the crystal's structure and ground state.", "At its size, the gap in r²SCAN+rVV10 is typically 20 to 40% too narrow, by our tests, and can be under half the real one."]}, "run_times": {"this_property": ["r²SCAN+rVV10 single point with electric field gradients (28 atoms, 48 k-points): 37 s on 16 vCPUs (Intel Xeon).", "r²SCAN+rVV10 single point (28 atoms, 48 k-points): 51 s on 16 vCPUs (AMD EPYC).", "Together these used 23 vCPU-minutes."]}}